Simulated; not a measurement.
{"formula": "Hg3H2As2O8", "space_group": "C2/c", "property": "electronic permittivity and Born charges", "method": {"name": "HSE06 perturbation theory, with the ions held, on the structure from r²SCAN+rVV10", "program": "dft", "known_error": "In our tests of HSE06 on 19 crystals without moments, the electronic permittivity was typically 2% from the measured one, and at worst 35% too low, but no tested crystal was molecular or hydrogen-bonded."}, "notes": ["The indices and the reflectance, at normal incidence, hold well below the gap and above the vibrations, and the polarisability is by Clausius and Mossotti's relation. A single permittivity is a mean over directions, and the single index and the reflectance follow from the mean electronic permittivity. The principal indices are listed lowest first, and the birefringence is their spread.", "Tensors have x along a and y in the plane of a and b, and a Born tensor is that of the atom at its site's listed position, with a row for each direction of the field. An element's sites are numbered in the structure's order.", "The structure's stability wasn't tested in HSE06.", "The values leave out spin–orbit coupling.", "The remaining notes are on the crystal's structure and ground state.", "The gap in r²SCAN+rVV10 is typically 20 to 30% too narrow, by our tests."], "structure": {"cell": {"a": 12.972, "b": 8.022, "c": 9.511, "beta": 126.44}, "sites": [["Hg", "4e", 0, 0.253, 0.25], ["Hg", "8f", 0.0698, 0.3505, 0.9162], ["H", "8f", 0.1476, 0.0389, 0.8282], ["As", "8f", 0.198, 0.0781, 0.6337], ["O", "8f", 0.1046, 0.0154, 0.6983], ["O", "8f", 0.1325, 0.2593, 0.5205], ["O", "8f", 0.1525, 0.3778, 0.1901], ["O", "8f", 0.1991, 0.0733, 0.0137]], "relaxed_in": "r²SCAN+rVV10", "starting_structure": "a calculated one from the Materials Project"}, "values": {"electronic_permittivity": 3.95, "refractive_index": 1.99, "principal_refractive_indices": [1.863, 1.891, 2.194], "birefringence": 0.331, "reflectance_below_the_gap": 0.109, "electronic_polarisability_Å3_per_formula_unit": 23.6, "electronic_permittivity_tensor": [[3.47, 0, -0.02], [0, 3.58, 0], [-0.02, 0, 4.81]], "born_charges_e": [{"site": "Hg1", "mean": 2.49, "tensor": [[2.47, 0, -0.11], [0, 2.14, 0], [-0.07, 0, 2.86]]}, {"site": "Hg2", "mean": 1.75, "tensor": [[1.45, -0.07, -0.04], [-0.11, 1.31, -0.09], [-0.04, -0.14, 2.5]]}, {"site": "H", "mean": 0.9, "tensor": [[0.46, -0.16, -0.75], [-0.02, 0.34, -0.1], [-0.36, 0.25, 1.9]]}, {"site": "As", "mean": 3.82, "tensor": [[3.53, -0.41, 0.07], [-0.2, 3.61, 0.22], [0.39, -0.5, 4.32]]}, {"site": "O1", "mean": -1.75, "tensor": [[-2.0, -0.18, 0.74], [-0.29, -1.26, 0.17], [0.55, -0.01, -1.99]]}, {"site": "O2", "mean": -1.83, "tensor": [[-1.23, 0.28, -0.12], [0.25, -1.85, 0.69], [-0.09, 0.92, -2.4]]}, {"site": "O3", "mean": -2.12, "tensor": [[-1.75, -0.11, -0.22], [-0.16, -1.17, -0.35], [-0.4, -0.31, -3.44]]}, {"site": "O4", "mean": -2.02, "tensor": [[-1.69, -0.29, 0.37], [-0.22, -2.04, 0.63], [-0.02, 0.54, -2.33]]}]}, "ground_state": {"method": "r²SCAN+rVV10", "program": "dft", "energy_above_hull_meV_per_atom": 4, "magnetic_order": "none"}, "run_times": {"this_property": ["HSE06 single point (30 atoms, 16 k-points): 48 s on 16 vCPUs (Intel Xeon).", "HSE06 DFPT permittivity and Born charges with their ground state (30 atoms, 16 k-points, further k-points of its own for the field's response): 2.5 min on 32 vCPUs (Intel Xeon).", "Together these used 91 vCPU-minutes."]}}